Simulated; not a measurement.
{"film": "amorphous In–Ga oxide (In:Ga = 3:1)", "defect": "one added H", "method": "Plane-wave PAW DFT in VASP 6.6.1, with the potentials In_d, Ga_d_GW, Zn, O and H, at 450 eV, in a periodic amorphous cell of about 72 metal atoms, made self-consistent at the one k-point (¼, ¼, ¼). Each run begins with a rough one in PBEsol, which in a charged cell gives a BRMIX warning, as it starts from neutral atoms. Every run is a single point at a structure that r²SCAN relaxed in our DFT code, in a cell that a learned potential had quenched. A defect's structure is a minimum from a search about one site. It needn't be the lowest there, nor its charge the stable one. The cell has one defect for about 100 O, and a uniform background cancels any charge. Its O are matched to the perfect film's by the least movement, which also names any vacant site, and a distance from the defect is from the nearest of that site and its H. r²SCAN and LAK are meta-GGAs, and HSE06 is a screened hybrid. A shift is a core electron's binding energy, as XPS sees it, less its element's mean in the perfect cell. An initial-state shift has no hole, and is that of the depth of r²SCAN's 1s level, for the metals too. A shift with the hole comes from the cost in total energy of taking an electron from one atom's O 1s, In 3d, Ga 2p or Zn 2p shell and out of the cell, while the valence electrons relax, without spin, and the atoms and the other core electrons are held. That cost less the 1s level's depth is set against its mean over eight O, or two atoms of that metal, drawn at random from the perfect cell, and the difference is added to the initial-state shift. A defect's cell is aligned with the perfect one on the levels of the half of the atoms that lie furthest from the defect. The atoms described are any hydroxyl's O, the nearest metal to any H on metal and, where electrons are trapped, the nearby metal or pair of metals whose spheres gain most s electrons in r²SCAN. Beside an H, those must also match the metals that hold the electrons in our DFT code. If that leaves no O or no metal, the most changed one is added, which is that within 4 Å whose 1s level the defect moves most, up or down. In, Ga and Zn count as bonded to O within 2.65, 2.35 and 2.5 Å, and to H within 2.45, 2.2 and 2.25, and H to O within 1.3.", "film's_making": "The film is modelled by 8 cubic, periodic and stoichiometric cells of 180 atoms, with no surface and no hydrogen of their own. A learned potential cooled each from a melt, at 10 K/ps from 1,900 to 700 K, at no pressure. r²SCAN relaxed the cells to zero pressure, though a cube keeps a shear stress of about 1 GPa, and aged them: it put a vacancy (neutral, and +2) or a proton at each O, or a hydride beside each metal atom, relaxed, undid that and relaxed again, and kept any form that was over 0.04 eV lower with no O–O or metal–metal bond. A wider search can still find lower ones. A sputtered or ALD film isn't made so, and its structure may differ.", "known_errors": "An initial-state shift can have the wrong sign beside a defect: in our first 450 or so defects, r²SCAN's hole added 0.4 to 1.0 eV at a hydroxyl, and took 0.3 to 1.0 eV from a metal with trapped electrons, 0.2 ± 0.1 from a hydride's metal and 0.1 ± 0.2 from an O beside a vacancy. Beside a charged defect that was alone, with no free carriers, the shifts would be roughly 0.2 eV higher for each positive charge and lower for each negative one, which can be 100% of them, and that isn't added. The few drawn atoms leave the zero of the shifts with a hole unsure by about 0.04 eV, or 8% of a shift of 0.5 eV. In five defects' cells, a cutoff of 600 eV or four k-points moved r²SCAN's shifts by at most 0.01 eV, or 2% of their mean size. Between gases, such shifts were within about 5% of those of PySCF with all electrons, though each metal had only two or three gases. No larger cell was tried, and no second code has repeated a film.", "lab_check": "Against hydroxyls' measured O 1s shifts in eight crystalline hydroxides and oxyhydroxides, r²SCAN's were 14% (0.16 eV) off on average, mostly too small, which passes our bar of 25%. LAK's and HSE06's were 12% off. In amorphous InGaZnO₄, ZnGa₂O₄ and ZnAl₂O₄, seven separations of O 1s from a metal's line, less the same in that metal's own oxide, were 92% (0.23 eV) off in r²SCAN, which misses that bar, though the sources themselves scatter by 0.1 to 0.3 eV. The shifts of metal–metal bonds in GaSe and InSe had the right sign and were 33% too small, but are too few for a test. No shift at a vacancy or a hydride was checked.", "series": "XPS shifts: added H atoms in amorphous In–Ga oxide (In:Ga = 3:1)", "cell": {"name": "cell 4, site 145", "atoms_with_no_defect": "In54 Ga18 O108", "side_Å": 13.26, "film's_density_g/cm³": 6.51}, "charge": "−1", "hydrogen_is": "a hydroxyl", "atoms_within_4_Å_of_the_defect_or_described_below,_by_their_numbers_in_this_cell,_xyz_in_Å": "H 180: 0.00 0.00 0.00; O 145: -0.76 0.62 0.12; O 116: 1.50 -1.19 -0.01; In 51: -0.10 2.02 1.57; O 123: -1.87 -1.81 -0.09; In 29: -0.61 1.84 -1.76; In 27: 0.03 -2.56 0.57; O 96: 1.00 2.49 -0.38; In 25: -2.43 -0.32 1.26; O 76: -0.80 -1.65 2.27; O 101: 1.29 0.85 2.57; O 118: -1.63 0.12 -2.56; O 138: 1.05 0.85 -2.74; In 43: 2.70 -0.42 1.54; O 149: -1.66 1.02 2.77; In 34: 2.65 1.74 -1.57; In 52: 0.00 -0.95 -3.41; O 79: 1.14 -2.42 -2.53; In 38: -0.05 -0.27 3.73; O 177: -1.89 3.16 -0.78; Ga 64: -2.62 -2.16 -1.67; O 167: 3.61 1.31 0.41; In 47: 2.94 -2.11 -1.40; In 10: 4.63 0.60 3.17", "about_this_form": ["In r²SCAN this form's highest filled level lies over the conduction edge or within 0.3 eV of it, so in a larger cell the band may take its electrons.", "Its H is bonded as at charge +1, and metals nearby trap the two further electrons. Except in Ga-rich films with no In, such forms nearly always lie over their site's form at +1 in HSE06, even with the Fermi level at the conduction edge.", "The film doesn't go back once this defect is undone, so its changes include a lasting rearrangement."], "atoms": [{"line": "O 1s of atom 145", "is": "a hydroxyl's O", "neighbours_(and_how_many_O_each_metal_has)": "In at 2.12 Å (5 O), In at 2.23 Å (6 O), In at 2.25 Å (6 O); H at 0.984 Å", "from_the_defect_Å": 0.98, "in_the_perfect_film": "In at 2.11 Å (6 O), In at 2.24 Å (6 O), In at 2.26 Å (6 O), In at 2.32 Å (5 O)", "moved_from_there_Å": 0.43, "initial-state_shift_in_r²SCAN_eV": 0.52, "of_which_the_change_from_the_perfect_film_eV": 0.89, "shift_with_the_hole_eV": {"r²SCAN": 1.19, "LAK": 1.29, "HSE06": 1.19}}, {"line": "In 3d of atom 10", "is": "a metal with a share of the trapped electrons", "neighbours": "O at 2.13, 2.21, 2.27 and 2.27 Å; nearest metal In at 2.72 Å", "from_the_defect_Å": 5.64, "in_the_perfect_film": "O at 2.14, 2.17, 2.18, 2.18, 2.20 and 2.40 Å; nearest metal In at 3.21 Å", "moved_from_there_Å": 0.3, "s_electrons_gained_in_r²SCAN": 0.23, "initial-state_shift_in_r²SCAN_eV": 0.03, "of_which_the_change_from_the_perfect_film_eV": 0.06, "shift_with_the_hole_eV": {"r²SCAN": -0.81, "LAK": -0.84, "HSE06": -0.94}}, {"line": "In 3d of atom 43", "is": "a metal with a share of the trapped electrons", "neighbours": "O at 2.11, 2.15, 2.16, 2.25 and 2.35 Å; nearest metal In at 2.72 Å", "from_the_defect_Å": 3.14, "in_the_perfect_film": "O at 2.09, 2.11, 2.15, 2.17 and 2.32 Å; nearest metal In at 3.22 Å", "moved_from_there_Å": 1.51, "s_electrons_gained_in_r²SCAN": 0.05, "initial-state_shift_in_r²SCAN_eV": -0.37, "of_which_the_change_from_the_perfect_film_eV": -0.57, "shift_with_the_hole_eV": {"r²SCAN": -0.92, "LAK": -1.01, "HSE06": -1.05}}], "other_atoms_within_4_Å": {"columns": "the atom (and its neighbours), its distance from the defect in Å, its initial-state shift in r²SCAN, and the change in that from the perfect film, in eV", "rows": ["O 116 (In3, was In4) 1.92 -0.18 -0.59", "In 51 (5 O, was 6 O) 2.56 0.11 -0.15", "O 123 (In2Ga) 2.60 -0.39 -0.22", "In 29 (6 O) 2.62 -0.51 -0.30", "In 27 (5 O) 2.62 -0.03 -0.07", "O 96 (In4) 2.71 -0.58 -0.56", "In 25 (6 O) 2.76 -0.53 0.00", "O 76 (In4) 2.91 -0.33 -0.24", "O 101 (In3, was In3Ga) 3.00 -0.32 -0.37", "O 118 (In2Ga) 3.03 -0.52 -0.05", "O 138 (In4) 3.06 -0.43 0.04", "O 149 (In4) 3.39 -0.34 -0.12", "In 34 (7 O, was 6 O) 3.54 0.08 -0.22", "In 52 (6 O) 3.54 -0.22 -0.10", "O 79 (In2Ga) 3.68 -0.42 -0.16", "In 38 (6 O) 3.74 -0.48 -0.12", "O 177 (In3, was In4) 3.77 -0.01 -0.42", "Ga 64 (4 O) 3.78 -0.17 -0.08", "O 167 (In4) 3.86 -0.24 -0.49", "In 47 (6 O) 3.88 -0.30 -0.47"]}, "initial-state_shifts_in_r²SCAN_of_the_cell's_107_O_other_than_a_hydroxyl's": {"mean_change_from_the_perfect_film_of_the_11_within_4_Å_eV": -0.29, "greatest_eV": {"here": 0.85, "at_the_same_sites_in_the_perfect_film": 0.73}, "number_over_+0.8_eV": {"here": 2, "at_the_same_sites_in_the_perfect_film": 0}}, "rough_addition_to_the_shifts_beside_the_defect_if_it_were_alone,_with_no_background_or_free_carriers,_as_a_point_charge_in_the_film's_calculated_static_permittivity_eV": -0.17, "mean_seconds_for_one_hole_on_16_vCPUs,_with_the_last_two_starting_from_r²SCAN's_orbitals": {"the start in PBEsol": 272, "r²SCAN": 424, "LAK": 589, "HSE06": 2582}, "run_times": ["r²SCAN ground state, with core levels and field gradients, in VASP, 2 runs (180 to 181 atoms): 552 to 848 s each on 16 vCPUs (AMD EPYC).", "single points with a core hole in r²SCAN, then LAK, then HSE06, in VASP, 3 runs (181 atoms): 2,631 to 5,019 s each on 16 vCPUs (AMD EPYC, Intel Xeon).", "LAK ground state, with core levels and field gradients, in VASP (181 atoms): 1,014 s on 16 vCPUs (AMD EPYC).", "HSE06 ground state, with core levels and field gradients, in VASP (181 atoms): 3,075 s on 16 vCPUs (Intel Xeon)."]}